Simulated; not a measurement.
{"formula": "Cs5OCl2F", "space_group": "Cmc2_1", "property": "refractive index and optical absorption", "method": {"name": "r²SCAN+rVV10 by independent particles, moved to HSE06's gap, without excitons, local fields, phonons or spin–orbit coupling", "program": "dft", "known_error": "In our tests on 54 crystals with direct gaps over 1.2 eV, it missed the refractive index measured below the gap by 3% on average, while Abbe numbers were about a quarter too high, and absorption near the edge was often only half the measured."}, "notes": ["The onsets share the error of HSE06's gap. In our tests on 150 semiconductors to which it gave 1 to 4 eV, HSE06 missed the measured gap by 0.3 eV on average, and was up to about 1 eV too narrow in ionic ones.", "The remaining notes are on the crystal's structure and ground state.", "The gap in r²SCAN+rVV10 is typically 20 to 30% too narrow, by our tests."], "structure": {"cell": {"a": 4.492, "b": 19.402, "c": 14.26}, "sites": [["Cs", "4a", 0, -0.0039, 0], ["Cs", "4a", 0, 0.1422, 0.2836], ["Cs", "4a", 0, 0.1908, 0.8952], ["Cs", "4a", 0, 0.2255, 0.6311], ["Cs", "4a", 0, 0.426, 0.2202], ["O", "4a", 0, 0.2844, 0.264], ["Cl", "4a", 0, 0.3651, 0.9773], ["Cl", "4a", 0, 0.3972, 0.5979], ["F", "4a", 0, 0.0421, 0.8231]], "relaxed_in": "r²SCAN+rVV10", "starting_structure": "a calculated one from the Alexandria database"}, "values": {"refractive_index_at_long_wavelengths": 1.68, "electronic_permittivity": 2.81, "refractive_index_at_589_nm": 1.71, "refractive_index_at_589_nm_by_polarisation": {"along a": 1.71, "along b": 1.73, "along c": 1.7}, "birefringence_at_long_wavelengths": 0.02, "birefringence_at_589_nm": 0.027, "abbe_number": 23, "onset_of_direct_absorption_at_1_per_μm_eV": 3.34, "onset_above_band_gap_eV": 0.49, "onset_of_direct_absorption_at_10_per_μm_eV": 4.42, "direct_absorption_at_589_nm_per_μm": 0, "efficiency_of_an_ideal_solar_cell_0.5_μm_thick_by_direct_absorption_percent": 2.4}, "ground_state": {"method": "r²SCAN+rVV10", "program": "dft", "energy_above_hull_meV_per_atom": 43, "magnetic_order": "none"}, "notes_on_the_results": {"notes": ["Every transition is moved up by 0.87 eV, which makes the least direct gap 2.97 eV, as in HSE06. The band gap in HSE06 is 2.85 eV, and without phonons nothing is absorbed between the two.", "The transition across r²SCAN+rVV10's least direct gap, at Γ, is weak: its Kane energy 2|p|²/m is 0.20 eV, as a mean over polarisations (0.00 along a, 0.58 along b and 0.02 along c). That is summed over the 2 transitions within about 0.03 eV of the lowest. No transition at that point up to 3.0 eV higher has a mean Kane energy of 1 eV.", "Direct absorption that is under 1 per μm, but can still matter in a thick piece, begins at the least direct gap of 2.97 eV.", "Some polarisation reaches 1 per μm at 3.05 eV, and at 3.50 eV all of them do, a spread of 0.45 eV. By axis, it is first reached at 3.44 eV along a, 3.05 eV along b and 3.50 eV along c.", "Up to 10 eV, the mean ε₂, smoothed by 0.1 eV, has peaks of 1.2 at 5.1 eV and 2.5 at 8.0 eV.", "Sunlight (AM1.5G) offers 2.7 mA/cm² above the band gap of 2.85 eV, of which a film 500 nm thick on a mirror, with no reflection at its front, absorbs 1.0 by direct transitions. With only the radiative loss of a perfect absorber with that gap, a film's efficiency would be 2.4%."]}, "run_times": {"this_property": ["HSE06 single point with band energies (18 atoms, 20 k-points, bands at 4 k-points): 29 s on 32 vCPUs (Intel Xeon).", "r²SCAN+rVV10 single point with independent-particle optics (18 atoms, 40 k-points, 20-point k-mesh for the optics, 178 bands, k·p interpolation between the k-points): 3.1 min on 4 vCPUs (Intel Xeon).", "r²SCAN+rVV10 single point with independent-particle optics (18 atoms, 40 k-points, 1 k-point for the optics, 37 empty bands): 2.3 min on 4 vCPUs (Intel Xeon).", "Together these used 37 vCPU-minutes."]}}